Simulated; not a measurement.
{"formula": "Al4Pu4O11", "space_group": "Pm", "property": "relaxed structure and formation energy", "method": {"name": "r²SCAN+U (U = 1 eV on Pu)", "program": "dft", "known_error": "On 18 oxides and halides of Np and Pu in our tests, each left out of the fit of its elements' energies, it missed measured formation enthalpies by 0.04 eV per atom on average, but, partly against estimated enthalpies, it put some halides 0.05 to 0.27 too low."}, "notes": ["The values with spin–orbit coupling rest on a further run, with no atom moved and the spins started along c. All the others leave it out.", "The hull is built from a list of measured and predicted phases of these elements, in the same method. Most of those were relaxed by a learned potential and then loosely by DFT, which in a few left the potential's cell as it was.", "The energies of the metals with a U, and of O₂, F₂ and Cl₂, each have a shift that is fitted to measured formation enthalpies.", "The density takes Pu's mass number as 244.", "A label such as Al1 counts that element's sites, in the structure's order.", "The formation energy is relative to fcc Al, Pu's fitted energy and O₂'s fitted energy.", "Our list of phases has no other structure of this formula, so none was compared.", "The moments on plutonium are the spins alone, without the orbital moment, which opposes the spin and is usually as large or larger. The real moments on plutonium, and their order, may be quite different, or they may vanish. With five 5f electrons plutonium's real moment is about 1 μB at most, and with six it is zero, so a larger spin here doesn't mean a larger real moment.", "Plutonium has no stable isotope, so this crystal is radioactive.", "The formation energy isn't corrected for spin–orbit coupling.", "In our tests on NpO₂ and PuO₂, the gap in r²SCAN+U was 0.9 to 1.4 eV too narrow (against the measured gaps in McCleskey et al., J. Appl. Phys. 113, 013515, 2013).", "r²SCAN+U can choose the wrong magnetic order, or give one to a crystal that really has none."], "caution": "Some of these results are doubtful; see the notes after them.", "values": {"formation_energy_eV_per_atom": -3.354, "energy_above_hull_meV_per_atom": 46, "band_gap_eV": 0.43, "gap_is_direct": false, "least_direct_gap_eV": 0.48, "density_g_per_cm3": 9.93, "volume_Å3_per_atom": 11.09, "magnetic_order": "ferrimagnetic", "kind_of_order_is_decided_in_this_method": true, "net_moment_μB_per_formula_unit": 0.0, "band_gap_with_spin_orbit_eV": 0.43, "dimensions_of_bonding": 3, "is_polar": true, "nearest_neighbours_Å": {"Al–O": 1.87, "Pu–O": 2.44}, "neighbours": {"Al1": "6 O (1 at 1.87, 2 at 1.89 and 3 at 1.90 Å) [AlO₆ octahedron]", "Al2": "5 O (1 at 1.88 and 4 at 1.89 Å) [AlO₅ square pyramid]", "Pu1 and Pu2": "12 O at 2.45 to 2.91 Å [PuO₁₂ cuboctahedron]", "Pu3 and Pu4": "10 O at 2.44 to 2.91 Å", "O1, O2, O3, O4, O5, O6 and O7": "2 Al at 1.87 to 1.90 Å (165 to 170° apart) and 4 Pu at 2.44 to 2.91 Å"}, "shortest_distances_of_other_pairs_Å": {"Al–Pu": 3.2, "Al–Al": 3.72, "Pu–Pu": 3.74}, "lowest_mixture_of_other_formulas": [{"formula": "AlPuO3", "space_group": "Pnma", "share_of_atoms": 0.965, "formation_energy_eV_per_atom": -3.524, "structure_is_by_analogy": true}, {"formula": "Al", "share_of_atoms": 0.018}, {"formula": "Pu", "share_of_atoms": 0.018}], "energy_above_that_mixture_meV_per_atom": 46}, "structure": {"cell": {"a": 5.307, "b": 7.475, "c": 5.313, "beta": 90.04}, "sites": [["Al", "2c", 0, 0.2513, 0], ["Al", "2c", 0.4995, 0.2507, 0.5008], ["Pu", "1a", 0.0094, 0, 0.5005], ["Pu", "1a", 0.5093, 0, -0.0002], ["Pu", "1b", 0.4913, 0.5, 0.0004], ["Pu", "1b", 0.9888, 0.5, 0.4997], ["O", "1a", 0.4987, 0, 0.532], ["O", "1a", 0.9946, 0, 0.9701], ["O", "1b", 0.0044, 0.5, 0.0307], ["O", "2c", 0.2222, 0.2641, 0.7217], ["O", "2c", 0.2784, 0.235, 0.223], ["O", "2c", 0.7219, 0.2663, 0.7769], ["O", "2c", 0.7763, 0.2371, 0.278]], "relaxed_in": "r²SCAN+U (U = 1 eV on Pu)", "before_relaxation": {"source": "a calculated one from the Open Quantum Materials Database", "space_group": "Pm", "cell": {"a": 5.322, "b": 7.459, "c": 5.333, "beta": 90.04}, "sites": [["Al", "2c", 0, 0.2514, 0], ["Al", "2c", 0.4992, 0.2539, 0.501], ["Pu", "1a", 0.0109, 0, 0.5002], ["Pu", "1a", 0.5104, 0, 0.0005], ["Pu", "1b", 0.4902, 0.5, 0.0026], ["Pu", "1b", 0.987, 0.5, 0.5], ["O", "1a", 0.4969, 0, 0.5401], ["O", "1a", 0.9959, 0, 0.962], ["O", "1b", 0.0032, 0.5, 0.0398], ["O", "2c", 0.2277, 0.2695, 0.7279], ["O", "2c", 0.2725, 0.2316, 0.2285], ["O", "2c", 0.7276, 0.2705, 0.7717], ["O", "2c", 0.7704, 0.2325, 0.2719]]}}, "notes_on_the_results": {"notes": ["DFT reaches this structure both by itself and after a learned potential has taken the relaxation's first steps. No distortion of lower symmetry was looked for, except any that an order of spins or orbitals brings, so the crystal may be unstable against one.", "Through its 6 O, Al1 shares faces with 8 Pu, and corners with 6 Al (Al–O–Al 165 to 170°). Through its 5 O, Al2 shares faces with 4 Pu, edges with 4 Pu, and corners with 5 Al (Al–O–Al 165 to 170°). Through their 12 O, Pu1 and Pu2 each share faces with 8 Al and 6 Pu, and corners with 12 Pu. Through their 10 O, Pu3 and Pu4 each share faces with 4 Al and 6 Pu, edges with 4 Al, and corners with 10 Pu.", "The lowest calculated mixture of competing phases rests on the fitted energy of Pu, with which that metal's compounds can be off by 1 eV for each of its atoms. Alloys and other metal-rich compounds of Pu are left out in r²SCAN+U, and one of them might lower the mixture.", "Its opposed Pu moments are equal, as in an antiferromagnet, and it counts as ferrimagnetic only because no symmetry relates their sites.", "Occupations of the f shells' natural orbitals, out of 1 for each spin, with U = 1 eV on Pu: Pu1, majority 1.00, 0.99 × 4, 0.09, 0.07 and minority 0.05, 0.04, 0.03, 0.02 × 2, 0.01 × 2; Pu2, majority 1.00, 0.99 × 4, 0.08, 0.07 and minority 0.05, 0.04, 0.03, 0.02 × 2, 0.01 × 2; Pu3, majority 1.00, 0.99 × 4, 0.15, 0.06 and minority 0.06, 0.04, 0.03, 0.02, 0.01 × 3; Pu4, majority 1.00, 0.99 × 4, 0.15, 0.06 and minority 0.06, 0.04, 0.03, 0.02, 0.01 × 3. These 5f orbitals are found without spin–orbit coupling, which would mix them, so the real states are combinations of them.", "The electrons with a U may settle in several states, and this is the lowest that a search found in this cell.", "The band gap runs from the top of the valence bands at the zone-boundary point k = (0.5, 0, −0.5) in the spin of the negative moments to the bottom of the conduction bands at Γ in the other. The least direct gap within one spin lies at the zone-boundary point k = (0.5, 0.5, −0.5). Here k is in the reciprocal axes of the conventional cell.", "Spin–orbit coupling changes the gap by at most a third, and on average narrows the direct gaps by under a third of the least one, so the bands are taken not to be inverted by it."]}, "run_times": {"relaxation_and_ground_state": ["The learned potential PET-OMat, first guess at the structure, which DFT may not use (19 atoms): 12 s on 4 vCPUs (Intel Xeon).", "r²SCAN+U single point, 6 runs (19 atoms, spin-polarised): from 43 s (24 k-points, light settings) to 3.6 min (54 k-points) on 4 vCPUs (Intel Xeon), summing to 13 min.", "r²SCAN+U single point, 40 runs (spin-polarised): from 30 s (19 atoms, 96 k-points, light settings) to 3.1 min (38 atoms, 100 k-points) on 16 vCPUs, summing to 50 min.", "r²SCAN+U search for the lowest filling of the orbitals, 3 runs (19 atoms, spin-polarised, light settings): from 34 s (12 k-points) to 3.1 min (16 k-points) on 4 vCPUs (Intel Xeon), summing to 6.4 min.", "r²SCAN+U relaxation, 2 runs (19 atoms, spin-polarised): 3.0 min (54 k-points, 6 steps) and 16 min (200 k-points, 12 steps) on 16 vCPUs (Intel Xeon).", "r²SCAN+U single point with band energies, 3 runs (19 atoms, spin-polarised): from 49 s (60 k-points, bands at 15 k-points) to 3.0 min (200 k-points, bands at 187 k-points) on 16 vCPUs (Intel Xeon), summing to 5.2 min.", "r²SCAN+U+SOC single point with band energies, 2 runs (19 atoms, 60 k-points): 6.1 min (bands at 15 k-points) and 23 min (with a search for the band edges over many further k-points) on 16 vCPUs (Intel Xeon).", "Together these used 29 vCPU-hours."]}}